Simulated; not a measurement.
{"series": "A molecule breaks one of a surface atom's bonds (the etchant: HF; the surface: amorphous SiO₂ with 2.1 OSiMe₃ and 2.1 OH per nm²; the site: 1; the bond: to OSi(CH₃)₃; the atom's end groups: (OSi(CH₃)₃); the atom's bonds to the solid: 3)", "what_changes": "the proton's relay", "about": "These values are gathered from the members' own records, and the series may have further members that aren't given here. A pair of members is compared in the methods that have both. The methods disagree on it if two put it in opposite orders, each by more than any stated margin, and it's otherwise too close to tell if one is within that margin. Signs are counted likewise. A percentage is null where the mean size is within the margin. Agreement between methods doesn't show that they're right.", "quantities": [{"quantity": "the barrier from the lowest earlier minimum on the surface to the saddle, in eV", "methods_and_checks": ["Plane-wave PAW DFT on slabs in VASP 6.6.1, with no zero-point terms. A learned potential proposed the structures, r²SCAN+rVV10 converged them, and any other method is a single point on those. Where 17 saddles from the same search were set against experiments, mostly for small molecules on silicon and metals, r²SCAN+rVV10's energy from the gas was off by 0.38 eV on average (70% of their mean size), and too low in 16. Against seven measured activation energies of eliminations from silanes, halodisilanes and germanes in the gas, r²SCAN+rVV10 with zero-point terms was off by 0.18 eV on average (8%), and missed our mark on the changes between like reactions (0.28 eV off, or about 100% of their mean size). On those molecules ωB97M-V (7%) and CCSD(T) (5%) met our marks. The highest step of one atom's removal didn't predict the measured activation energies of eight whole etches of Si and SiO₂, and missed our mark. Three of those, all by halogens or their atoms, had a stage for which no path to a stable product was found, and the other five were off by 0.8 eV on average (about 80%). These checks, and any counts of repeated searches, are from calculations in our DFT code, another code. The quickest 26 of 28 steps that were searched afresh in both codes had the same sort of outcome, though in one a search found only a part of the path. Their r²SCAN+rVV10 barriers and other energies differed by a mean 0.018 eV (under 2%), and by at most 0.05 eV but for two reaction energies (0.13 and 0.28 eV), whose searches probably found different products. The other 2 weren't compared. RPBE has no dispersion term, so can put a state that dispersion binds, as it does a large adsorbed molecule, far too high. The methods' agreement is therefore also counted without it. A value “on a cluster” is a hybrid's on the slab, corrected to the named method on a cluster that is cut from it, and so isn't independent of that hybrid's."], "agreement": {"margin": 0.03, "all methods but CCSD(T) on a cluster and RPBE and ωB97M-V on a cluster": {"on_each_pair's_order": {"agree": 2, "disagree": 0, "too_close_to_tell": 1}}, "all methods": {"on_each_pair's_order": {"agree": 2, "disagree": 1}}, "HSE06-D3(BJ) against r²SCAN+rVV10": {"on_each_pair's_order": {"agree": 2, "disagree": 0, "too_close_to_tell": 1}, "mean_difference": 0.15, "mean_absolute_difference_as_percent_of_the_mean_size": 17.0}, "rev-vdW-DF2 against r²SCAN+rVV10": {"on_each_pair's_order": {"agree": 2, "disagree": 0, "too_close_to_tell": 1}, "mean_difference": -0.0167, "mean_absolute_difference_as_percent_of_the_mean_size": 4.2}, "RPBE against r²SCAN+rVV10": {"on_each_pair's_order": {"agree": 2, "disagree": 0, "too_close_to_tell": 1}, "mean_difference": 0.127, "mean_absolute_difference_as_percent_of_the_mean_size": 14.4}, "CCSD(T) on a cluster against r²SCAN+rVV10": {"on_each_pair's_order": {"agree": 1, "disagree": 0}, "mean_difference": 0.31, "mean_absolute_difference_as_percent_of_the_mean_size": 33.0}, "ωB97M-V on a cluster against r²SCAN+rVV10": {"on_each_pair's_order": {"agree": 1, "disagree": 0}, "mean_difference": 0.175, "mean_absolute_difference_as_percent_of_the_mean_size": 18.6}}}, {"quantity": "the largest rise on the whole way from the reactants to the products, any desorption included, in eV", "methods_and_checks": ["Plane-wave PAW DFT on slabs in VASP 6.6.1, with no zero-point terms. A learned potential proposed the structures, r²SCAN+rVV10 converged them, and any other method is a single point on those. Where 17 saddles from the same search were set against experiments, mostly for small molecules on silicon and metals, r²SCAN+rVV10's energy from the gas was off by 0.38 eV on average (70% of their mean size), and too low in 16. Against seven measured activation energies of eliminations from silanes, halodisilanes and germanes in the gas, r²SCAN+rVV10 with zero-point terms was off by 0.18 eV on average (8%), and missed our mark on the changes between like reactions (0.28 eV off, or about 100% of their mean size). On those molecules ωB97M-V (7%) and CCSD(T) (5%) met our marks. The highest step of one atom's removal didn't predict the measured activation energies of eight whole etches of Si and SiO₂, and missed our mark. Three of those, all by halogens or their atoms, had a stage for which no path to a stable product was found, and the other five were off by 0.8 eV on average (about 80%). These checks, and any counts of repeated searches, are from calculations in our DFT code, another code. The quickest 26 of 28 steps that were searched afresh in both codes had the same sort of outcome, though in one a search found only a part of the path. Their r²SCAN+rVV10 barriers and other energies differed by a mean 0.018 eV (under 2%), and by at most 0.05 eV but for two reaction energies (0.13 and 0.28 eV), whose searches probably found different products. The other 2 weren't compared. RPBE has no dispersion term, so can put a state that dispersion binds, as it does a large adsorbed molecule, far too high. The methods' agreement is therefore also counted without it. A value “on a cluster” is a hybrid's on the slab, corrected to the named method on a cluster that is cut from it, and so isn't independent of that hybrid's."], "agreement": {"margin": 0.03, "all methods but CCSD(T) on a cluster and RPBE and ωB97M-V on a cluster": {"on_each_pair's_order": {"agree": 5, "disagree": 0, "too_close_to_tell": 1}}, "all methods": {"on_each_pair's_order": {"agree": 4, "disagree": 1, "too_close_to_tell": 1}}, "HSE06-D3(BJ) against r²SCAN+rVV10": {"on_each_pair's_order": {"agree": 5, "disagree": 0, "too_close_to_tell": 1}, "mean_difference": 0.0175, "mean_absolute_difference_as_percent_of_the_mean_size": 2.0}, "rev-vdW-DF2 against r²SCAN+rVV10": {"on_each_pair's_order": {"agree": 5, "disagree": 0, "too_close_to_tell": 1}, "mean_difference": -0.113, "mean_absolute_difference_as_percent_of_the_mean_size": 8.2}, "RPBE against r²SCAN+rVV10": {"on_each_pair's_order": {"agree": 4, "disagree": 1, "too_close_to_tell": 1}, "mean_difference": -0.263, "mean_absolute_difference_as_percent_of_the_mean_size": 22.8}, "ωB97M-V on a cluster against r²SCAN+rVV10": {"on_each_pair's_order": {"agree": 2, "disagree": 0, "too_close_to_tell": 1}, "mean_difference": 0.01, "mean_absolute_difference_as_percent_of_the_mean_size": 5.0}, "CCSD(T) on a cluster against r²SCAN+rVV10": {"on_each_pair's_order": {"agree": 0, "disagree": 0, "too_close_to_tell": 1}, "mean_difference": 0.15, "mean_absolute_difference_as_percent_of_the_mean_size": 13.6}}}, {"quantity": "the saddle's energy from the gas, in eV", "methods_and_checks": ["Plane-wave PAW DFT on slabs in VASP 6.6.1, with no zero-point terms. A learned potential proposed the structures, r²SCAN+rVV10 converged them, and any other method is a single point on those. Where 17 saddles from the same search were set against experiments, mostly for small molecules on silicon and metals, r²SCAN+rVV10's energy from the gas was off by 0.38 eV on average (70% of their mean size), and too low in 16. Against seven measured activation energies of eliminations from silanes, halodisilanes and germanes in the gas, r²SCAN+rVV10 with zero-point terms was off by 0.18 eV on average (8%), and missed our mark on the changes between like reactions (0.28 eV off, or about 100% of their mean size). On those molecules ωB97M-V (7%) and CCSD(T) (5%) met our marks. The highest step of one atom's removal didn't predict the measured activation energies of eight whole etches of Si and SiO₂, and missed our mark. Three of those, all by halogens or their atoms, had a stage for which no path to a stable product was found, and the other five were off by 0.8 eV on average (about 80%). These checks, and any counts of repeated searches, are from calculations in our DFT code, another code. The quickest 26 of 28 steps that were searched afresh in both codes had the same sort of outcome, though in one a search found only a part of the path. Their r²SCAN+rVV10 barriers and other energies differed by a mean 0.018 eV (under 2%), and by at most 0.05 eV but for two reaction energies (0.13 and 0.28 eV), whose searches probably found different products. The other 2 weren't compared. RPBE has no dispersion term, so can put a state that dispersion binds, as it does a large adsorbed molecule, far too high. The methods' agreement is therefore also counted without it. A value “on a cluster” is a hybrid's on the slab, corrected to the named method on a cluster that is cut from it, and so isn't independent of that hybrid's."], "agreement": {"margin": 0.03, "all methods but CCSD(T) on a cluster and RPBE and ωB97M-V on a cluster": {"on_each_pair's_order": {"agree": 3, "disagree": 0}}, "all methods": {"on_each_pair's_order": {"agree": 3, "disagree": 0}}, "HSE06-D3(BJ) against r²SCAN+rVV10": {"on_each_pair's_order": {"agree": 3, "disagree": 0}, "mean_difference": 0.29, "mean_absolute_difference_as_percent_of_the_mean_size": 69.6}, "rev-vdW-DF2 against r²SCAN+rVV10": {"on_each_pair's_order": {"agree": 3, "disagree": 0}, "mean_difference": 0.0933, "mean_absolute_difference_as_percent_of_the_mean_size": 22.4}, "CCSD(T) on a cluster against r²SCAN+rVV10": {"on_each_pair's_order": {"agree": 3, "disagree": 0}, "mean_difference": 0.45, "mean_absolute_difference_as_percent_of_the_mean_size": 108.0}, "RPBE against r²SCAN+rVV10": {"on_each_pair's_order": {"agree": 3, "disagree": 0}, "mean_difference": 0.887, "mean_absolute_difference_as_percent_of_the_mean_size": 212.8}, "ωB97M-V on a cluster against r²SCAN+rVV10": {"on_each_pair's_order": {"agree": 3, "disagree": 0}, "mean_difference": 0.273, "mean_absolute_difference_as_percent_of_the_mean_size": 65.6}}}, {"quantity": "the adsorption energy, in eV", "methods_and_checks": ["Plane-wave PAW DFT on slabs in VASP 6.6.1, with no zero-point terms. A learned potential proposed the structures, r²SCAN+rVV10 converged them, and any other method is a single point on those. Where 17 saddles from the same search were set against experiments, mostly for small molecules on silicon and metals, r²SCAN+rVV10's energy from the gas was off by 0.38 eV on average (70% of their mean size), and too low in 16. Against seven measured activation energies of eliminations from silanes, halodisilanes and germanes in the gas, r²SCAN+rVV10 with zero-point terms was off by 0.18 eV on average (8%), and missed our mark on the changes between like reactions (0.28 eV off, or about 100% of their mean size). On those molecules ωB97M-V (7%) and CCSD(T) (5%) met our marks. The highest step of one atom's removal didn't predict the measured activation energies of eight whole etches of Si and SiO₂, and missed our mark. Three of those, all by halogens or their atoms, had a stage for which no path to a stable product was found, and the other five were off by 0.8 eV on average (about 80%). These checks, and any counts of repeated searches, are from calculations in our DFT code, another code. The quickest 26 of 28 steps that were searched afresh in both codes had the same sort of outcome, though in one a search found only a part of the path. Their r²SCAN+rVV10 barriers and other energies differed by a mean 0.018 eV (under 2%), and by at most 0.05 eV but for two reaction energies (0.13 and 0.28 eV), whose searches probably found different products. The other 2 weren't compared. RPBE has no dispersion term, so can put a state that dispersion binds, as it does a large adsorbed molecule, far too high. The methods' agreement is therefore also counted without it. A value “on a cluster” is a hybrid's on the slab, corrected to the named method on a cluster that is cut from it, and so isn't independent of that hybrid's."], "agreement": {"margin": 0.03, "all methods but CCSD(T) on a cluster and RPBE and ωB97M-V on a cluster": {"on_each_pair's_order": {"agree": 6, "disagree": 0}}, "all methods": {"on_each_pair's_order": {"agree": 5, "disagree": 1}}, "HSE06-D3(BJ) against r²SCAN+rVV10": {"on_each_pair's_order": {"agree": 6, "disagree": 0}, "mean_difference": 0.138, "mean_absolute_difference_as_percent_of_the_mean_size": 12.9}, "rev-vdW-DF2 against r²SCAN+rVV10": {"on_each_pair's_order": {"agree": 6, "disagree": 0}, "mean_difference": 0.105, "mean_absolute_difference_as_percent_of_the_mean_size": 9.8}, "RPBE against r²SCAN+rVV10": {"on_each_pair's_order": {"agree": 5, "disagree": 1}, "mean_difference": 0.85, "mean_absolute_difference_as_percent_of_the_mean_size": 79.6}, "ωB97M-V on a cluster against r²SCAN+rVV10": {"on_each_pair's_order": {"agree": 3, "disagree": 0}, "mean_difference": 0.14, "mean_absolute_difference_as_percent_of_the_mean_size": 13.7}, "CCSD(T) on a cluster against r²SCAN+rVV10": {"on_each_pair's_order": {"agree": 1, "disagree": 0}, "mean_difference": 0.135, "mean_absolute_difference_as_percent_of_the_mean_size": 17.9}}}, {"quantity": "the reaction energy, in eV"}]}